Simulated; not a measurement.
{"formula": "Na4SnS4", "space_group": "P-42_1c", "property": "Seebeck coefficient against doping and temperature", "of": {"carriers": "holes"}, "method": {"name": "Boltzmann equation at a constant relaxation time, on HSE06's bands with spin–orbit coupling, as our own script fitted them to its levels and r²SCAN's", "program": "The DFT code and BoltzTraP2 26.3.1", "known_error": "In our only tests with gaps over 1 eV in r²SCAN, on three oxides and TiCoSb, whose gaps reach 2.2 eV, it fell short of all 14 measured coefficients, typically by a third."}, "notes": ["BoltzTraP2 interpolated the bands from 63 k-points that symmetry leaves distinct, and misses further points near the edges by about 2 meV.", "Each mass is that of one parabolic band with as many holes and the same conductivity or Seebeck coefficient.", "The values without an axis are for grains of all orientations side by side.", "While one sign of carrier conducts, the coefficient depends on how the relaxation time changes with energy, and not on its length. The second set of values has scattering in proportion to the density of states, which in doped crystals missed measurements by more, nearly always falling short, and sometimes had the wrong sign.", "Doping only moves the Fermi level in the static crystal's bands, which is crude at 10²¹ per cm³. Phonon drag and polarons are left out, and whether the crystal can be so doped or so heated isn't calculated.", "The remaining notes are on the crystal's structure and ground state.", "The gap in r²SCAN is typically 20 to 30% too narrow, by our tests."], "caution": "Some of these results are doubtful; see the notes after them.", "structure": {"cell": {"a": 7.827, "c": 6.965}, "sites": [["Na", "8e", 0.0925, 0.303, 0.4702], ["Sn", "2a", 0, 0, 0], ["S", "8e", 0.0943, 0.7605, 0.8107]], "relaxed_in": "r²SCAN", "starting_structure": "a calculated one from the Materials Project"}, "values": {"net_doping_per_cm3": [1e+18, 1e+19, 1e+20, 1e+21], "seebeck_coefficient_microvolt_per_K": {"300 K": [597, 400, 211, 70], "600 K": [701, 503, 308, 138], "900 K": [762, 564, 367, 181]}, "seebeck_coefficient_with_scattering_by_density_of_states_microvolt_per_K": {"300 K": [530, 333, 150, 7], "600 K": [627, 429, 234, 59], "900 K": [689, 490, 293, 108]}, "seebeck_coefficient_by_axis_microvolt_per_K": {"a": {"300 K": [599, 402, 213, 73], "600 K": [704, 506, 311, 140], "900 K": [764, 566, 368, 182]}, "c": {"300 K": [591, 393, 204, 58], "600 K": [691, 493, 298, 129], "900 K": [757, 559, 362, 180]}}, "conductivity_over_relaxation_time_1e18_per_ohm_m_s": {"300 K": [0.021, 0.2, 2.0, 14], "600 K": [0.014, 0.14, 1.4, 11], "900 K": [0.0099, 0.099, 0.97, 8.2]}, "conductivity_over_relaxation_time_by_axis_1e18_per_ohm_m_s": {"a": {"300 K": [0.023, 0.23, 2.2, 16], "600 K": [0.017, 0.17, 1.6, 13], "900 K": [0.012, 0.12, 1.1, 9.7]}, "c": {"300 K": [0.015, 0.15, 1.4, 8.9], "600 K": [0.0095, 0.095, 0.91, 6.6], "900 K": [0.0064, 0.064, 0.62, 5.1]}}, "fermi_level_below_the_valence_band_top_eV": {"300 K": [-0.11, -0.05, 0.01, 0.13], "600 K": [-0.3, -0.18, -0.06, 0.09], "900 K": [-0.52, -0.34, -0.16, 0.04]}, "conductivity_mass_in_electron_masses": {"300 K": [1.4, 1.4, 1.4, 2.0], "600 K": [2.0, 2.0, 2.1, 2.7], "900 K": [2.8, 2.8, 2.9, 3.4]}, "seebeck_mass_in_electron_masses": {"300 K": [2.2, 2.2, 2.3, 2.4], "600 K": [2.5, 2.5, 2.5, 2.7], "900 K": [2.7, 2.7, 2.7, 2.7]}, "highest_power_factor_over_relaxation_time_1e10_W_per_m_K2_s": {"300 K": 9.7, "600 K": 21, "900 K": 27}, "doping_at_that_power_factor_per_cm3": {"300 K": 2e+20, "600 K": 7e+20, "900 K": 1e+21}, "seebeck_coefficient_at_that_power_factor_microvolt_per_K": {"300 K": 150, "600 K": 165, "900 K": 181}, "gap_of_these_bands_eV": 3.19}, "ground_state": {"method": "r²SCAN", "program": "dft", "energy_above_hull_meV_per_atom": 0, "magnetic_order": "none"}, "notes_on_the_results": {"notes": ["The bands are r²SCAN's, corrected by a fit to HSE06's own levels at 36 k-points. Near the edges the fit misses a point that is left out of it by about 3 meV, on average.", "The bands have a gap of 3.19 eV, against a gap of 2.64 eV in r²SCAN with spin–orbit coupling.", "Within 0.3 eV of their top, the valence bands have maxima at Γ (one valley, shared by 2 bands), at X (2 valleys, in one spin–orbit branch, 0.19 eV lower), at Γ (one valley, 0.20 eV lower) and at Γ (one valley, 0.23 eV lower). Valleys with a barrier of under 15 meV between them count as one. Where the coupling parts the spins, a valley that is named for a point may lie beside it.", "The highest power factor is sought among the dopings of 10¹⁷ to 10²¹ per cm³ that give the coefficient the carriers' own sign, and leave the Fermi level within 0.5 eV of the gap. At 900 K it is still rising at one of those limits."]}, "run_times": {"this_property": ["r²SCAN+SOC single point with band energies, 5 runs (18 atoms, 24 k-points): from 13 s (bands at 4 k-points) to 45 s (bands at 52 k-points) on 16 vCPUs (AMD EPYC), summing to 1.9 min.", "Gaussian-process model of a hybrid's correction to the bands, 3 runs: 1 to 2 s each on 4 vCPUs (Intel Xeon), summing to 4 s.", "HSE06+SOC single point with band energies, 5 runs (18 atoms, 3×3×3 k-mesh, bands at 6 k-points, light settings): 1.9 to 2.4 min each on 32 vCPUs (AMD EPYC), summing to 11 min.", "BoltzTraP2, band interpolation and Boltzmann transport (18 atoms, 28 bands, 63 irreducible k-points): 5 s on 4 vCPUs (Intel Xeon).", "BoltzTraP2, band interpolation and search for valleys (18 atoms, 28 bands, 63 irreducible k-points): 2 s on 4 vCPUs (Intel Xeon).", "Together these used 6.2 vCPU-hours."]}}